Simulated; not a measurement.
{"formula": "(HCl)2(Br2)", "space_group": "P-1", "property": "relaxed structure and formation energy", "method": {"name": "r²SCAN+rVV10", "program": "dft", "known_error": "On molecular and organic crystals with hydrogen in our tests, none with a Hubbard U, it put 14 formation energies 0.1 eV per atom below their measured enthalpies, and made volumes 5% too small, on average. Its competing phases and elements may have used any of our builds. Put on one zero, their energies agreed within 0.13 meV per atom in nine of ten, but about one magnetic run in fifty ended in another state."}, "notes": ["The hull is built from a list of measured and predicted phases of these elements, in the same method. Most of those were relaxed by a learned potential and then loosely by DFT, which in a few left the potential's cell as it was.", "The formation energy leaves out zero-point energy, which matters with so much hydrogen.", "The cohesive energy is relative to free atoms, and not to free molecules.", "In a crystal of molecules, the gap in r²SCAN+rVV10 was typically 35 to 45% narrower than by G₀W₀ in our tests."], "caution": "Some of these results are doubtful; see the notes after them.", "values": {"formation_energy_eV_per_atom": -0.4, "energy_above_hull_meV_per_atom": 22, "cohesive_energy_eV_per_atom": 2.11, "band_gap_eV": 2.57, "gap_is_direct": false, "least_direct_gap_eV": 2.68, "density_g_per_cm3": 2.82, "volume_Å3_per_atom": 22.87, "magnetic_order": "none", "dimensions_of_bonding": 0, "is_polar": false, "nearest_neighbours_Å": {"H–Cl": 1.3, "Br–Br": 2.34}, "neighbours": {"H": "1 Cl at 1.30 Å, facing 1 Br at 2.38 Å (Cl–H···Br 178°)", "Br": "1 Br at 2.34 Å", "Cl": "1 H at 1.30 Å"}, "lowest_mixture_of_other_formulas": [{"formula": "HCl", "space_group": "Cmc2_1", "share_of_atoms": 0.667, "formation_energy_eV_per_atom": -0.632, "structure_is_from": "the Materials Project"}, {"formula": "Br2", "share_of_atoms": 0.333}], "energy_above_that_mixture_meV_per_atom": 22}, "structure": {"cell": {"a": 3.933, "b": 5.735, "c": 6.528, "alpha": 110.66, "beta": 94.87, "gamma": 90.13}, "sites": [["H", "2i", 0.308, 0.2434, 0.0484], ["Br", "2i", 0.4064, 0.698, 0.6], ["Cl", "2i", 0.1509, 0.2029, 0.8543]], "relaxed_in": "r²SCAN+rVV10", "before_relaxation": {"source": "a calculated one from the Alexandria database", "space_group": "P-1", "cell": {"a": 4.585, "b": 4.914, "c": 9.359, "alpha": 91.63, "beta": 101.86, "gamma": 100.71}, "sites": [["H", "2i", 0.2334, 0.2765, 0.0092], ["Br", "2i", 0.4442, 0.7521, 0.5237], ["Cl", "2i", 0.1618, 0.2576, 0.8683]]}}, "notes_on_the_results": {"notes": ["DFT reaches this structure both by itself and after a learned potential has taken the relaxation's first steps. No distortion of lower symmetry was looked for, except any that an order of spins or orbitals brings, so the crystal may be unstable against one.", "The crystal's relaxation moved far from the starting structure.", "The strongest bonds, judged by their lengths, form separate HCl and Br₂ groups, and the shortest contact between those is H–Br at 2.38 Å. Between atoms other than H it is Br–Cl at 3.01 Å.", "The formation energy is relative to H₂ molecules, solid Br₂ and Cl₂ molecules.", "No moments survive from a start with parallel spins.", "The band gap is indirect, from a point near k = (0.15, −0.47, 0.09) to a point near k = (0.47, −0.29, 0.45). The least direct gap lies at a point near k = (0.43, 0.56, −0.29). Here k is in the reciprocal axes of the conventional cell."]}, "run_times": {"relaxation_and_ground_state": ["The learned potential PET-MAD, first guess at the structure, which DFT may not use (6 atoms): 13 s on 4 vCPUs (Intel Xeon).", "r²SCAN+rVV10 single point, 2 runs (6 atoms, spin-polarised): 12 s (60 k-points) and 12 s (50 k-points) on 4 vCPUs (Intel Xeon).", "r²SCAN+rVV10 relaxation, 3 runs (6 atoms): from 7 s (140 k-points, 2 steps) to 27 s (126 k-points, 25 steps) on 16 vCPUs (Intel Xeon), summing to 45 s.", "r²SCAN+rVV10 relaxation, 2 runs (6 atoms): 12 s (48 k-points, 6 steps) and 37 s (32 k-points, 20 steps) on 4 vCPUs (Intel Xeon).", "r²SCAN+rVV10 single point with band energies (6 atoms, 72 k-points, bands at 261 k-points): 9 s on 16 vCPUs (Intel Xeon).", "r²SCAN+rVV10 single point with band energies, 2 runs (6 atoms, 72 k-points): 9 s (bands at 45 k-points) and 10 s (bands at 84 k-points) on 4 vCPUs (Intel Xeon).", "Together these used 21 vCPU-minutes."]}}